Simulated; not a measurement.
{"formula": "K2TlAcO4", "space_group": "P2/m", "property": "refractive index and optical absorption", "method": {"name": "r²SCAN by independent particles, moved to HSE06's gap, without excitons, local fields, phonons or spin–orbit coupling", "program": "dft", "known_error": "In our tests on 54 crystals with direct gaps over 1.2 eV, it missed the refractive index measured below the gap by 3% on average, while Abbe numbers were about a quarter too high, and absorption near the edge was often only half the measured."}, "notes": ["If p, d or f levels of Tl form a band edge, spin–orbit coupling mixes them, which can brighten a weak or forbidden transition, though not one that parity forbids, and can shrink the spread between polarisations.", "The onsets share the error of HSE06's gap. In our tests on 56 compounds of Tl, Pb or Bi, HSE06 without spin–orbit coupling missed the measured gap by 0.5 eV on average, and was usually too wide.", "The remaining notes are on the crystal's structure and ground state.", "With spin–orbit coupling a gap in r²SCAN is usually too narrow, so it needn't be nearer the real one than the gap without."], "caution": "Some of these results are doubtful; see the notes after them.", "values": {"refractive_index_at_long_wavelengths": 2.01, "electronic_permittivity": 4.03, "refractive_index_at_589_nm": 2.12, "refractive_index_at_589_nm_by_polarisation": {"nearly perpendicular to the ab plane": 2.03, "at 4° from a": 2.15, "along b": 2.17}, "birefringence_at_long_wavelengths": 0.121, "birefringence_at_589_nm": 0.141, "abbe_number": null, "onset_of_direct_absorption_at_1_per_μm_eV": 2.51, "onset_above_band_gap_eV": 0.53, "onset_of_direct_absorption_at_10_per_μm_eV": 3.53, "direct_absorption_at_589_nm_per_μm": 0, "efficiency_of_an_ideal_solar_cell_0.5_μm_thick_by_direct_absorption_percent": 9.7}, "structure": {"cell": {"a": 6.168, "b": 3.701, "c": 6.633, "beta": 108.88}, "sites": [["K", "1a", 0, 0, 0], ["K", "1e", 0.5, 0.5, 0], ["Tl", "1f", 0, 0.5, 0.5], ["Ac", "1g", 0.5, 0, 0.5], ["O", "2m", 0.2181, 0, 0.7024], ["O", "2n", 0.2516, 0.5, 0.2974]], "relaxed_in": "r²SCAN", "starting_structure": "a calculated one from the Alexandria database"}, "ground_state": {"method": "r²SCAN", "program": "dft", "energy_above_hull_meV_per_atom": 62, "magnetic_order": "none"}, "notes_on_the_results": {"notes": ["Every transition is moved up by 0.94 eV, which makes the least direct gap 2.36 eV, as in HSE06. The band gap in HSE06 is 1.99 eV, and without phonons nothing is absorbed between the two.", "The transition across r²SCAN's least direct gap, at Γ, is weak: its Kane energy 2|p|²/m is 0.41 eV, as a mean over polarisations. The first transition at that point whose mean Kane energy is 1 eV or more lies 0.45 eV higher.", "Some polarisation reaches 1 per μm at 2.38 eV, and at 2.80 eV all of them do, a spread of 0.42 eV. The first polarisation lies at 7° from a and the last nearly perpendicular to the ab plane, 80° apart.", "Up to 9 eV, the mean ε₂, smoothed by 0.1 eV, has peaks of 2.8 at 4.4 eV, 3.4 at 6.0 eV and 3.7 at 8.2 eV.", "The mean index rises by 0.1279 from 656 to 486 nm, for an Abbe number of 8.8, which doesn't count, since the crystal absorbs at or near those wavelengths.", "Sunlight (AM1.5G) offers 14.9 mA/cm² above the band gap of 1.99 eV, of which a film 500 nm thick on a mirror, with no reflection at its front, absorbs 6.4 by direct transitions. With only the radiative loss of a perfect absorber with that gap, a film's efficiency would be 9.7%. With so indirect a gap a real film also absorbs with a phonon's help, as silicon does, and could be far more efficient.", "Spin–orbit coupling, which is left out, narrows the least direct gap by 0.11 eV, and may move the onsets by as much.", "The remaining notes are on the crystal's structure and ground state.", "At its size, the gap in r²SCAN is typically 20 to 40% too narrow, by our tests, and can be under half the real one."]}, "run_times": {"this_property": ["HSE06 single point with band energies (8 atoms, 96 k-points, bands at 5 k-points): 24 s on 16 vCPUs (Intel Xeon).", "r²SCAN single point with independent-particle optics, 2 runs (8 atoms, 120 k-points): 18 s (1 k-point for the optics, 24 empty bands) and 6.1 min (42 empty bands, k·p interpolation between the k-points) on 4 vCPUs (Intel Xeon).", "Together these used 32 vCPU-minutes."]}}